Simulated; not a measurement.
{"formula": "MgNiSn", "space_group": "Pnma", "property": "electric field gradients and quadrupole couplings", "method": {"name": "r²SCAN", "program": "our DFT code", "known_error": "In our tests on 74 crystals, 83 quadrupole couplings of various elements lay typically 10% from the measured ones, and within 25% four times in five, though small ones can be far off."}, "notes": ["The gradients are for atoms at rest. Vzz is the tensor's principal value of largest size. A coupling is the size of eQVzz/h, for the isotope's tabulated quadrupole moment Q (Stone, IAEA, INDC(NDS)-0833, 2021).", "Spin–orbit coupling is left out, which can move the gradients at and beside Sn. In our tests it moved some heavy elements' by next to nothing, and Bi's in Bi₂Se₃ by over half.", "The gradient at Ni is less sure than the known error says. In our repeats of gradients over 0.3 × 10²¹ V/m² that passed our other checks, our DFT code's and VASP's sizes differed by over a quarter at 17 of 48 sites of Ni and 12 of 44 of Ir, against 4% of all others."], "caution": "Some of these results are doubtful; see the notes after them.", "values": {"sites": {"Mg": {"Vzz_1e21_V_per_m2": 1.79, "asymmetry": 0.76, "Vzz_axis": "at 90° to its shortest bond (to Ni)", "isotope": "25Mg", "quadrupole_coupling_size_MHz": 8.6, "highest_NQR_line_MHz": 2.37}, "Ni": {"Vzz_1e21_V_per_m2": 2.5, "asymmetry": 0.63, "isotope": "61Ni", "quadrupole_coupling_size_MHz": 9.79, "highest_NQR_line_MHz": 5.21}, "Sn": {"Vzz_1e21_V_per_m2": 16.4, "asymmetry": 0.66}}}, "structure": {"cell": {"a": 8.437, "b": 4.282, "c": 6.132}, "sites": [["Mg", "4c", 0.1109, 0.25, 0.2125], ["Ni", "4c", 0.3877, 0.25, 0.982], ["Sn", "4c", 0.1487, 0.25, 0.7212]], "relaxed_in": "r²SCAN", "starting_structure": "a calculated one from the Alexandria database"}, "ground_state": {"method": "r²SCAN", "program": "our DFT code", "energy_above_hull_meV_per_atom": 0, "magnetic_order": "none"}, "notes_on_the_results": {"notes": ["At Ni and Sn, a coarser mesh of k-points may change the gradient by up to a quarter, or by 0.04 × 10²¹ V/m² where it is small."]}, "run_times": {"this_property": ["Our DFT code, r²SCAN single point with electric field gradients (12 atoms, 864 k-points): 21 s on 16 vCPUs (AMD EPYC).", "Our DFT code, r²SCAN single point with electric field gradients (12 atoms, 384 k-points): 31 s on 4 vCPUs (AMD EPYC).", "Together these used 7.7 vCPU-minutes."]}}